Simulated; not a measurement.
{"formula": "Sc3Zn8", "space_group": "Immm", "property": "electric field gradients and quadrupole couplings", "method": {"name": "r²SCAN", "program": "dft", "known_error": "In our tests on 74 crystals, 83 quadrupole couplings of various elements lay typically 10% from the measured ones, and within 25% four times in five, though small ones can be far off."}, "notes": ["The gradients are for atoms at rest. Vzz is the tensor's principal value of largest size. A coupling is the size of eQVzz/h, for the isotope's tabulated quadrupole moment Q (Stone, IAEA, INDC(NDS)-0833, 2021). A site's number counts its element's sites in the structure's order."], "caution": "Some of these results are doubtful; see the notes after them.", "values": {"sites": {"Sc1": {"Vzz_1e21_V_per_m2": -1.99, "asymmetry": 0.1, "Vzz_axis": "along a (towards a neighbouring Sc)", "isotope": "45Sc", "quadrupole_coupling_size_MHz": 10.6, "highest_NQR_line_MHz": 2.27}, "Sc2": {"Vzz_1e21_V_per_m2": -2.53, "asymmetry": 0.33, "Vzz_axis": "along a (towards a neighbouring Sc)", "isotope": "45Sc", "quadrupole_coupling_size_MHz": 13.5, "highest_NQR_line_MHz": 2.85}, "Zn1": {"Vzz_1e21_V_per_m2": 4.11, "asymmetry": 0.76, "isotope": "67Zn", "quadrupole_coupling_size_MHz": 12.1, "highest_NQR_line_MHz": 3.34}, "Zn2": {"Vzz_1e21_V_per_m2": 7.63, "asymmetry": 0.09, "isotope": "67Zn", "quadrupole_coupling_size_MHz": 22.5, "highest_NQR_line_MHz": 6.74}, "Zn3": {"Vzz_1e21_V_per_m2": 7.48, "asymmetry": 0.05, "isotope": "67Zn", "quadrupole_coupling_size_MHz": 22.1, "highest_NQR_line_MHz": 6.62}, "Zn4": {"Vzz_1e21_V_per_m2": 4.82, "asymmetry": 0.0, "isotope": "67Zn", "quadrupole_coupling_size_MHz": 14.2, "highest_NQR_line_MHz": 4.26}}}, "structure": {"cell": {"a": 3.2, "b": 4.284, "c": 26.579}, "sites": [["Sc", "2a", 0, 0, 0], ["Sc", "4j", 0.5, 0, 0.3584], ["Zn", "4i", 0, 0, 0.2625], ["Zn", "4i", 0, 0, 0.453], ["Zn", "4j", 0.5, 0, 0.0929], ["Zn", "4j", 0.5, 0, 0.1852]], "relaxed_in": "r²SCAN", "starting_structure": "a calculated one from the Alexandria database"}, "ground_state": {"method": "r²SCAN", "program": "dft", "energy_above_hull_meV_per_atom": 20, "magnetic_order": "none"}, "notes_on_the_results": {"notes": ["At Zn1, Zn2, Zn3 and Zn4, a coarser mesh of k-points may change the gradient by up to a quarter, or by 0.04 × 10²¹ V/m² where it is small."]}, "run_times": {"this_property": ["r²SCAN single point with electric field gradients (11 atoms, 1,040 k-points): 23 s on 16 vCPUs (AMD EPYC).", "r²SCAN single point with electric field gradients (11 atoms, 480 k-points): 30 s on 4 vCPUs (AMD EPYC).", "Together these used 8.1 vCPU-minutes."]}}